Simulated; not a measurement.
{"formula": "Hf2Ni2SnGe", "space_group": "Pm", "property": "Mössbauer parameters", "of": {"nucleus": "119Sn"}, "method": {"name": "r²SCAN", "program": "dft", "known_error": "In our tests its isomer shifts missed 27 measured ones by 0.12 mm/s on average, and its splittings were typically a quarter off, and too large for tin(II)."}, "notes": ["The parameters are for atoms at rest. Velocities are for the γ ray of 23.87 keV. The splitting has the sign of eQVzz, for the excited level's tabulated quadrupole moment Q of −132 mb (Stone, IAEA, INDC(NDS)-0833, 2021). A site's number counts its element's sites in the structure's order.", "The isomer shift is against CaSnO₃ or SnO₂, from the density at the nucleus by a straight line that is fitted to the measured shifts of 27 sites. How well it ranks similar crystals hasn't been tested.", "Spin–orbit coupling is left out, which can move the gradients at and beside Hf and Sn. In our tests it moved some heavy elements' by next to nothing, and Bi's in Bi₂Se₃ by over half.", "Where the asymmetry is near 1, the signs and Vzz's axis say little.", "The remaining notes are on the crystal's structure and ground state.", "In an intermetallic compound, boride, carbide or silicide of a transition metal, the gap in r²SCAN can be too wide as well as too narrow."], "values": {"sites": {"Sn1": {"isomer_shift_mm_per_s": 1.46, "quadrupole_splitting_mm_per_s": 0.06, "Vzz_1e21_V_per_m2": -0.64, "asymmetry": 0.53, "Vzz_axis": "at 56° to its shortest bond (to Ni)"}, "Sn2": {"isomer_shift_mm_per_s": 1.46, "quadrupole_splitting_mm_per_s": 0.21, "Vzz_1e21_V_per_m2": 2.17, "asymmetry": 1.0}, "Sn3": {"isomer_shift_mm_per_s": 1.46, "quadrupole_splitting_mm_per_s": -0.16, "Vzz_1e21_V_per_m2": 1.93, "asymmetry": 0.29, "Vzz_axis": "at 83° to its shortest bond (to Ni)"}, "Sn4": {"isomer_shift_mm_per_s": 1.45, "quadrupole_splitting_mm_per_s": -0.16, "Vzz_1e21_V_per_m2": 1.71, "asymmetry": 0.89, "Vzz_axis": "towards a neighbouring Ni"}}, "mean_isomer_shift_mm_per_s": 1.46}, "structure": {"cell": {"a": 10.309, "b": 4.207, "c": 10.317, "beta": 109.49}, "sites": [["Hf", "1a", 0, 0, 0], ["Hf", "1a", 0.2421, 0, 0.7527], ["Hf", "1a", 0.494, 0, 0.4863], ["Hf", "1a", 0.7485, 0, 0.2466], ["Hf", "1b", 0.1211, 0.5, 0.3629], ["Hf", "1b", 0.3672, 0.5, 0.1234], ["Hf", "1b", 0.6274, 0.5, 0.8778], ["Hf", "1b", 0.8692, 0.5, 0.6207], ["Ni", "1a", 0.2424, 0, 0.9993], ["Ni", "1a", 0.4966, 0, 0.747], ["Ni", "1a", 0.7408, 0, 0.4903], ["Ni", "1a", 0.9975, 0, 0.2419], ["Ni", "1b", 0.1199, 0.5, 0.6268], ["Ni", "1b", 0.3695, 0.5, 0.3649], ["Ni", "1b", 0.6267, 0.5, 0.1282], ["Ni", "1b", 0.878, 0.5, 0.8774], ["Sn", "1a", 0.4964, 0, 0.9986], ["Sn", "1a", 0.746, 0, 0.7461], ["Sn", "1a", 0.9976, 0, 0.4959], ["Sn", "1b", 0.371, 0.5, 0.6218], ["Ge", "1a", 0.2453, 0, 0.2444], ["Ge", "1b", 0.1194, 0.5, 0.873], ["Ge", "1b", 0.6214, 0.5, 0.369], ["Ge", "1b", 0.8728, 0.5, 0.1216]], "relaxed_in": "r²SCAN", "starting_structure": "a calculated one from the Open Quantum Materials Database"}, "ground_state": {"method": "r²SCAN", "program": "dft", "energy_above_hull_meV_per_atom": 20, "magnetic_order": "none"}, "notes_on_the_results": {"notes": ["At Sn2 the asymmetry is so near 1 that the quadrupole splitting and Vzz have no sign.", "By Löwdin's projections, Sn2's valence shell holds 1.31 s and 3.26 p electrons, of which the p orbital along the axis of Vzz holds 1.09 electrons, and the two across it 1.08 each on average; Sn3's valence shell holds 1.31 s and 3.26 p electrons, of which the p orbital along the axis of Vzz holds 1.08 electrons, and the two across it 1.09 each on average; Sn4's valence shell holds 1.32 s and 3.26 p electrons, of which the p orbital along the axis of Vzz holds 1.08 electrons, and the two across it 1.09 each on average. These counts move charge from anions to cations, so they compare only between sites with like neighbours, and to about 0.03 electron. In our tests an imbalance of under 0.2 electron followed the gradient poorly. In a few test crystals an s electron was worth about +3.6 mm/s of shift, and a p electron −0.4."]}, "run_times": {"this_property": ["r²SCAN single point with electric field gradients (24 atoms, 100 k-points): 39 s on 16 vCPUs (AMD EPYC).", "r²SCAN single point (24 atoms, 100 k-points): 87 s on 16 vCPUs (Intel Xeon).", "Together these used 34 vCPU-minutes."]}}